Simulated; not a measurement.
{"formula": "Zn3P2S8", "space_group": "P-4n2", "property": "effective masses", "method": {"name": "r²SCAN without spin–orbit coupling or phonons, as the bare bands' conductivity masses, averaged over each edge's carriers at 300 K", "program": "The DFT code and BoltzTraP2 26.3.1", "known_error": "In our tests against HSE06 with spin–orbit coupling, r²SCAN's mean masses were 8% off for the electrons of 12 semiconductors and 13% off for the holes of nine, which were mostly too light."}, "notes": ["A carrier's mass is the harmonic mean over directions.", "The distance to the next band is the least at one k-point, among the states within 0.1 eV of the edge.", "The remaining notes are on the crystal's structure and ground state.", "The gap in r²SCAN is typically 20 to 30% too narrow, by our tests."], "structure": {"cell": {"a": 7.832, "c": 9.1}, "sites": [["Zn", "2a", 0, 0, 0], ["Zn", "4h", 0, 0.5, 0.0156], ["P", "4f", 0.2423, 0.2577, 0.25], ["S", "8i", 0.0234, 0.7485, 0.8621], ["S", "8i", 0.0313, 0.2369, 0.375]], "relaxed_in": "r²SCAN", "starting_structure": "a measured one from the Crystallography Open Database"}, "values": {"electron_mass_mₑ": 1.2, "electron_masses_by_direction_mₑ": {"in the ab plane": 1.9, "along c": 0.69}, "electron_density_of_states_mass_mₑ": 1.4, "effective_density_of_conduction_states_at_300_K_per_cm3": 4e+19, "conduction_bottom_at": "Γ", "distance_to_the_next_conduction_band_eV": 0.24, "hole_mass_mₑ": 1.3, "hole_masses_by_direction_mₑ": {"in the ab plane": 1.6, "along c": 0.95}, "hole_density_of_states_mass_mₑ": 1.2, "effective_density_of_valence_states_at_300_K_per_cm3": 3.4e+19, "valence_top_at": "Γ", "distance_to_the_next_valence_band_eV": 0.1}, "ground_state": {"method": "r²SCAN", "program": "dft", "energy_above_hull_meV_per_atom": 0, "magnetic_order": "none"}, "run_times": {"this_property": ["r²SCAN single point with band energies, 5 runs (26 atoms, 3×3×3 k-mesh): from 25 s (bands at 18 k-points) to 3.9 min (bands at 320 k-points) on 16 vCPUs (Intel Xeon), summing to 9.4 min.", "BoltzTraP2, band interpolation and Boltzmann transport (26 atoms, 9 bands, 191 irreducible k-points): 3 s on 4 vCPUs (Intel Xeon).", "Together these used 2.5 vCPU-hours."]}}